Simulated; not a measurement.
{"formula": "PtAuZn6", "space_group": "R-3m", "property": "orbital make-up of the electronic states", "method": {"name": "r²SCAN, with Löwdin's projections of the states", "program": "our DFT code", "known_error": "In our tests on 61 crystals, our DFT code and VASP agreed within 0.05 eV on a centre and 1 point on a share nine times in ten, but another choice of orbitals often changes a share by 10 to 60% of itself, and typically moves a centre by 0.1 eV, or by 0.3 for an early metal's d and 0.7 for a metal's p."}, "notes": ["Our DFT code projects the states on free atoms' orbitals, made orthogonal by Löwdin's method, and our own script averages over energy, so counts and shares are approximate.", "A shell's centre is the mean energy of the middle 80% of its filled states, over all its element's atoms, and its marks are the means around their 10% and 90% points. Its count includes its share of the bonds, so a formally empty shell has one too.", "In our tests against measurement (in arXiv:1505.05245 and arXiv:2007.11150), r²SCAN put the d states of Zn and Cd 1.6 to 3.2 eV too high.", "Energies are from the Fermi level, and states are counted down to −12 eV, or −17 for Zn 3d. A shell may have gaps between its marks, so its centre is a mean and needn't be a level. Weight in a distant band can pull a mark far out, and the centre too.", "Densities of states are of both spins, and are converged to about 5%, except beside narrow peaks and in dips. Those at the Fermi level are averaged over about 0.1 eV, so beside a steep edge they take in its tail.", "These states are calculated without spin–orbit coupling, which would split Au 5d and Pt 5d."], "caution": "Some of these results are doubtful; see the notes after them.", "values": {"filled_shells": {"Pt 5d": {"electrons_per_atom": 9.4, "centre_eV": -3.75, "lower_mark_eV": -6.2, "upper_mark_eV": -2.1}, "Au 5d": {"electrons_per_atom": 9.8, "centre_eV": -5.57, "lower_mark_eV": -7.6, "upper_mark_eV": -4.2}, "Zn 3d": {"electrons_per_atom": 10.0, "centre_eV": -8.08, "lower_mark_eV": -8.7, "upper_mark_eV": -7.4}}, "states_at_the_fermi_level_per_eV_per_atom": 0.21, "mean_states_per_eV_per_atom_in_ranges_from_the_fermi_level": {"−1.5 to 0 eV": 0.25, "−0.3 to 0 eV": 0.23, "0 to 0.3 eV": 0.21, "0 to 1.5 eV": 0.22}, "shares_at_the_fermi_level_percent": {"Pt 5d": 10, "Au 5d": 3, "Zn 3d": 2, "the rest": 86}, "states_at_the_fermi_level_per_eV_per_atom_of_its_element": {"Pt 5d": 0.18, "Au 5d": 0.043, "Zn 3d": 0.005}}, "structure": {"cell": {"a": 4.334, "c": 21.331}, "sites": [["Pt", "3a", 0, 0, 0], ["Au", "3b", 0, 0, 0.5], ["Zn", "6c", 0, 0, 0.1232], ["Zn", "6c", 0, 0, 0.2522], ["Zn", "6c", 0, 0, 0.3738]], "relaxed_in": "r²SCAN", "starting_structure": "a calculated one from the Alexandria database"}, "ground_state": {"method": "r²SCAN", "program": "our DFT code", "energy_above_hull_meV_per_atom": 84, "magnetic_order": "none"}, "notes_on_the_results": {"notes": ["Within 1.5 eV of the Fermi level the density of states, per eV and atom and averaged over about 0.1 eV, is highest (0.31) at the upper end of that range. Within 1.5 eV of the Fermi level it is lowest (0.19) at +0.90 eV.", "The rest of the states lies in shells that aren't named, such as most elements' outer s, or in no orbital, as between the atoms. At the Fermi level it is so large that the named shells are a poor description. Most metals' empty p shells aren't projected on, so their neighbours' counts and shares take in part of that weight."]}, "run_times": {"this_property": ["Our DFT code, r²SCAN single point with density of states (8 atoms, 10×10×10 k-mesh, 18×18×18 k-mesh for the density of states): 31 s on 16 vCPUs (Intel Xeon)."]}}